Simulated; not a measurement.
{"formula": "MgCN2", "space_group": "P6_3/mmc", "property": "electronic permittivity and Born charges", "method": {"name": "HSE06 perturbation theory, with the ions held, on the structure from r²SCAN", "program": "dft", "known_error": "In our tests of HSE06 on 19 crystals without moments, the electronic permittivity was typically 2% from the measured one, and at worst 35% too low."}, "notes": ["The indices and the reflectance, at normal incidence, hold well below the gap and above the vibrations, and the polarisability is by Clausius and Mossotti's relation. A single permittivity is a mean over directions, and the single index and the reflectance follow from the mean electronic permittivity. The principal indices are listed lowest first, and the birefringence is their spread.", "Tensors have x along a and y in the plane of a and b, and a Born tensor is that of the atom at its site's listed position, with a row for each direction of the field.", "The structure's stability wasn't tested in HSE06.", "The remaining notes are on the crystal's structure and ground state.", "The gap in r²SCAN is typically 20 to 30% too narrow, by our tests."], "values": {"electronic_permittivity": 3.2, "refractive_index": 1.79, "principal_refractive_indices": [1.603, 1.603, 2.112], "birefringence": 0.509, "reflectance_below_the_gap": 0.08, "electronic_polarisability_Å3_per_formula_unit": 4.39, "electronic_permittivity_tensor": [[2.57, 0, 0], [0, 2.57, 0], [0, 0, 4.46]], "born_charges_e": [{"site": "Mg", "mean": 2.41, "tensor": [[2.1, 0, 0], [0, 2.1, 0], [0, 0, 3.04]]}, {"site": "C", "mean": 1.45, "tensor": [[0.14, 0, 0], [0, 0.14, 0], [0, 0, 4.06]]}, {"site": "N", "mean": -1.93, "tensor": [[-1.12, 0, 0], [0, -1.12, 0], [0, 0, -3.55]]}]}, "structure": {"cell": {"a": 3.263, "c": 9.421}, "sites": [["Mg", "2a", 0, 0, 0], ["C", "2c", "1/3", "2/3", 0.25], ["N", "4f", "1/3", "2/3", 0.1202]], "relaxed_in": "r²SCAN", "starting_structure": "a calculated one from the Alexandria database"}, "ground_state": {"method": "r²SCAN", "program": "dft", "energy_above_hull_meV_per_atom": 0, "magnetic_order": "none"}, "run_times": {"this_property": ["HSE06 single point (8 atoms, 50 k-points): 7 s on 16 vCPUs (AMD EPYC).", "HSE06 DFPT permittivity and Born charges with their ground state (8 atoms, 50 k-points, 72-point k-mesh for the field's response in a reduced basis, 576-point k-mesh for the sum of the electric susceptibility, 32-point k-mesh for the exact exchange in that response): 4.5 min on 16 vCPUs (AMD EPYC).", "Together these used 74 vCPU-minutes."]}}